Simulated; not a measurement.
{"property": "core-level binding energies and their shifts (XPS)", "surface": "hydroxylated monoclinic ZrO₂(-111), with 4.5 bridging OH per nm²", "species": "CF3COOH (trifluoroacetic acid), adsorbed whole. 2 of its O are each bonded to 1 Zr of the surface; 1 of its C is bonded to 1 O of the surface. It donates 1 hydrogen bond and accepts 1 hydrogen bond. Within the slab 2 Zr–O bonds opened and 1 Zr–O bond formed.", "structure_from": "r²SCAN+rVV10 in our DFT code relaxed it, after a search with a learned potential. It's the lowest structure found in which the adsorbate stays whole, but the search also met a lower product of a reaction. In that functional it lies at -1.57 eV from the clean slab and the free adsorbate.", "series": ["Core levels after adsorption of the carboxylic acids, RCOOH, on hydroxylated monoclinic ZrO₂(-111), with 4.5 bridging OH per nm², changing the group R", "Core levels after adsorption of CF3COOH on hydroxylated crystalline oxides, changing the oxide"], "slab": "The slab was cut from the bulk crystal, with 3 trilayers, of which the lowest is held. Water was split on it, at places that were sought with the learned potential PET-MAD and ranked in r²SCAN+rVV10. Its back has the same ending, which is held too. Here its cell has 13 H, 80 O, 36 Zr, 2 C and 3 F in all, on 1.33 nm², which makes 0.75 of the added species per nm². Every OH bridges two Zr, whereas half of those on the like face of HfO₂ are terminal, so the two differ in their sites as well as their cation.", "definition": "A binding energy is the energy that takes one electron out of that atom's core shell, with the other electrons relaxed and the nuclei held, as in the main line of an X-ray photoelectron spectrum (XPS). It counts from the clean face's vacuum level, with the substrate's own lines held where they are on the clean face, as spectra are aligned in practice. A measured spectrum counts from the sample's Fermi level, and so lies several eV lower, so it's the distances between the lines here, the substrate's included, that compare with one. A shift is this line less the other, so that a positive one is a higher binding energy. Its initial-state part is the change in the depth of the shell's Kohn–Sham level without a hole, and its final-state part is the rest, which is negative where the hole is better screened. Satellites, multiplets and vibrations are left out.", "method": "Plane-wave PAW DFT in VASP 6.6.1, in r²SCAN, HSE06 and PBEsol, all on that one structure, with a cutoff of 450 eV, real-space projectors, Gaussian smearing of 0.05 eV, the Γ point, and the Coulomb kernel cut off across the vacuum. The PAW files are H, O, Zr_sv, C and F. Each energy is the difference of two self-consistent total energies, with and without the hole (ΔSCF). The hole is spherical and has no spin, and the rest of the core is frozen. The runs have no spin. The electron leaves the slab. Our own classical correction turns the thin slab, with a hole in every cell, into a thick solid with one hole. It treats the hole as a charge in a layered dielectric (after Komsa and Pasquarello, Phys. Rev. Lett. 110, 095505, 2013), whose permittivity is the slab's own answer to a field in r²SCAN. With a hole the bands' fillings are held, with few or no empty bands, so VASP's warnings of too few bands and of their order are expected. The energy is minimised until a step gains under 3 meV, or for at most 16 steps (twice, if those still gain over 30), in PBEsol from the ground state's orbitals, and then in each other functional from the last one's. That aims at the state which grows out of the ground state, though where the hole pulls an empty level down, electrons can drift into it. Charges are Bader's, from critic2, and count the hole's own. They're only a rough guide to a shift, since a hole makes its atom's basin swell, and the border between two atoms of one element moves easily. So a species' gain of Bader electrons overstates what the hole draws from the slab, most of all where its atom is bonded to the surface. A bond here is a distance within about 0.4 Å of the sum of two covalent radii.", "scale": "The calculation gives only differences, so each functional is made to match one measured line of each element, which no shift depends on: O 1s at 539.9 eV in H2O gas (as given by Ozaki et al., 2016); C 1s at 290.84 eV in CH4 gas (as given by Wang and Chong, 2025); F 1s at 694.31 eV in HF gas (as given by Beach, 1985); Zr 3d5/2 at 178.8 eV from the Fermi level in zirconium (as given by the X-Ray Data Booklet), with HSE06 made to match r²SCAN on ZrCl4 gas instead. ", "known_errors": "Our lab check was on OH, water and small molecules on oxides, half of them on TiO₂. r²SCAN missed 14 measured shifts between two lines of one element in one sample by 0.30 eV on average, or 11% of their mean size (HSE06 by 0.31 eV and PBEsol by 0.29 eV), and by 1.1 at most, and had the right sign in 14 of the 14 of 0.2 eV or more. It missed 4 distances between lines of unlike elements by 0.34 eV on average, or 0.16% (HSE06 by 0.26 eV and PBEsol by 0.53 eV), and by 0.5 at most. That met our own marks. It had no case like this one, with such a species on this sort of substrate, so these values' errors may be larger. A transition metal's own line in a compound is less sure: r²SCAN missed 6 measured shifts of Ti, Cr, Fe and Co between gases by 0.45 eV on average, or 18% (HSE06 by 0.30 eV). The scale of Zr is set in a metallic crystal, and carries over to other materials less well. On such scales r²SCAN's binding energies of gases were off from measurements by -0.1 to +0.1 eV for Sn, -1.2 to -0.3 eV for Ti, -1.1 to -0.3 eV for Cr, +0.3 to +0.4 eV for Fe and +0.2 to +0.9 eV for Co (at most 0.3%), and no other element was tested. A distance between such a line and another element's has that error too, and shifts between like compounds should be surer. On the molecules by which we chose the PAW files, r²SCAN's shifts differed on average from those of all-electron PySCF, whose whole core relaxes, by 0.03 eV for O (2%; 8 molecules; 0.05 eV in the final-state part alone), 0.05 eV for C (1%; 10 molecules; 0.03 eV in the final-state part alone), 0.03 eV for F (3%; 8 molecules; 0.01 eV in the final-state part alone) and 0.05 eV for Zr (2%; 4 molecules; 0.05 eV in the final-state part alone). In tests on a few insulators and semiconductors, a line moved by 0.03 eV on average and 0.16 at most with the holes twice as far apart, at the same coverage (21 holes, in PBEsol); by 0.03 eV on average and 0.10 at most with a thicker slab (9 holes, in PBEsol); by 0.01 eV on average and 0.08 at most with a finer k-mesh (15 holes, in PBEsol); by 0.03 eV on average and 0.13 at most with a cutoff of 600 eV and exact projectors (9 holes, in r²SCAN). Between our thin slabs of one compound, the distance of the substrate's own lines from each other varies by up to about 0.4 eV (0.7 in SrTiO₃). No shift of a surface species from a free molecule was checked against measurements, and such a one also has the error of the face's vacuum level. The lines are for this coverage, and include the field of the species in the other cells. In three PBEsol tests outside metals, a quarter of the coverage moved a line by 0.14 to 0.37 eV, or 14 to 27% of the species' change to the vacuum level. A line also depends on its structure: bonds 0.02 Å shorter moved one molecule's Hf 4f by 0.22 eV.", "not_calculated": "The lines of 1 further sort of atom in or beside the species.", "substrate": {"about": "Its own lines are of a hole on one atom near the clean slab's middle, which is only 5 Å under its outermost atoms, moved by their initial-state shifts to the mean of that element's atoms there.", "binding_energy_eV": {"Zr 3d5/2": {"r²SCAN": 186.1, "HSE06": 186.12, "PBEsol": 185.78}, "O 1s": {"r²SCAN": 534.66, "HSE06": 534.63, "PBEsol": 534.83}}, "standard_deviation_of_those_atoms'_levels_in_r²SCAN_eV": {"Zr": 0.05, "O": 0.22}, "electronic_permittivity_in_the_slab's_middle_in_r²SCAN": 4.9, "change_of_the_vacuum_level_from_the_clean_face's_in_r²SCAN_eV": 0.44}, "lines": [{"line": "O 1s", "atom": "O1", "which_is": "O in CF3COOH, bonded to C, and to Zr of the surface", "atoms_like_it_with_itself": 1, "bond_lengths_ang": {"C": [1.34], "surface Zr": [2.14]}, "hydrogen_bonds": ["accepted from O, 1.98 Å from the H"], "height_over_the_clean_face's_outermost_heavy_atom_ang": 0.6, "binding_energy_eV": {"r²SCAN": 536.06, "HSE06": 536.07, "PBEsol": 536.16}, "shifts": [{"from": "the substrate's own line", "eV": {"r²SCAN": 1.4, "HSE06": 1.43, "PBEsol": 1.33}, "initial-state_part_in_r²SCAN_eV": 0.4, "final-state_part_in_r²SCAN_eV": 1.0}, {"from": "free CF3COOH's O bonded to C", "eV": {"HSE06": -3.43, "PBEsol": -3.32}, "initial-state_part_in_r²SCAN_eV": -1.27, "final-state_part_in_r²SCAN_eV": -2.13}], "in_r²SCAN": {"bader_charge_without_and_with_the_hole_e": [-1.25, -0.72], "species'_gain_of_bader_electrons_with_the_hole": 0.33, "correction_for_the_hole's_images_already_included_eV": 2.45}}, {"line": "C 1s", "atom": "C2", "which_is": "C in CF3COOH, bonded to 2 O and C, and to O of the surface", "atoms_like_it_with_itself": 1, "bond_lengths_ang": {"O": [1.34, 1.43], "C": [1.55], "surface O": [1.4]}, "height_over_the_clean_face's_outermost_heavy_atom_ang": 0.6, "binding_energy_eV": {"r²SCAN": 294.15, "HSE06": 294.35, "PBEsol": 294.03}, "shifts": [{"from": "free CF3COOH's C bonded to 2 O and C", "eV": {"r²SCAN": -2.25, "HSE06": -2.31, "PBEsol": -2.21}, "initial-state_part_in_r²SCAN_eV": -0.1, "final-state_part_in_r²SCAN_eV": -2.15}], "in_r²SCAN": {"bader_charge_without_and_with_the_hole_e": [1.75, 0.54], "species'_gain_of_bader_electrons_with_the_hole": 0.7, "correction_for_the_hole's_images_already_included_eV": 2.49}}, {"line": "F 1s", "atom": "F3", "which_is": "F in CF3COOH, bonded to C", "atoms_like_it_with_itself": 3, "bond_lengths_ang": {"C": [1.35]}, "height_over_the_clean_face's_outermost_heavy_atom_ang": 1.7, "binding_energy_eV": {"r²SCAN": 692.65, "HSE06": 692.68, "PBEsol": 692.61}, "shifts": [{"from": "free CF3COOH's F bonded to C", "eV": {"r²SCAN": -1.92, "HSE06": -1.94, "PBEsol": -1.92}, "initial-state_part_in_r²SCAN_eV": -0.58, "final-state_part_in_r²SCAN_eV": -1.34}], "in_r²SCAN": {"bader_charge_without_and_with_the_hole_e": [-0.66, 0.07], "species'_gain_of_bader_electrons_with_the_hole": 0.14, "range_of_the_like_atoms'_initial-state_shifts_from_this_one_eV": [-0.06, 0.05], "correction_for_the_hole's_images_already_included_eV": 2.71}}, {"line": "O 1s", "atom": "O4", "which_is": "O in CF3COOH, bonded to H and C, and to Zr of the surface", "atoms_like_it_with_itself": 1, "bond_lengths_ang": {"H": [0.99], "C": [1.43], "surface Zr": [2.66]}, "hydrogen_bonds": ["donated to O, 1.67 Å from the H"], "height_over_the_clean_face's_outermost_heavy_atom_ang": 0.7, "binding_energy_eV": {"r²SCAN": 537.3, "HSE06": 537.34, "PBEsol": 537.29}, "shifts": [{"from": "the substrate's own line", "eV": {"r²SCAN": 2.64, "HSE06": 2.71, "PBEsol": 2.46}, "initial-state_part_in_r²SCAN_eV": 1.27, "final-state_part_in_r²SCAN_eV": 1.37}, {"from": "free CF3COOH's O bonded to H and C", "eV": {"r²SCAN": -4.06, "HSE06": -4.04, "PBEsol": -4.03}, "initial-state_part_in_r²SCAN_eV": -1.97, "final-state_part_in_r²SCAN_eV": -2.09}], "in_r²SCAN": {"bader_charge_without_and_with_the_hole_e": [-1.25, -0.76], "species'_gain_of_bader_electrons_with_the_hole": 0.27, "correction_for_the_hole's_images_already_included_eV": 2.47}}, {"line": "C 1s", "atom": "C5", "which_is": "C in CF3COOH, bonded to 3 F and C", "atoms_like_it_with_itself": 1, "bond_lengths_ang": {"F": [1.33, 1.34, 1.35], "C": [1.55]}, "height_over_the_clean_face's_outermost_heavy_atom_ang": 1.7, "binding_energy_eV": {"r²SCAN": 296.78, "HSE06": 297.03, "PBEsol": 296.6}, "shifts": [{"from": "free CF3COOH's C bonded to 3 F and C", "eV": {"r²SCAN": -2.35, "HSE06": -2.35, "PBEsol": -2.32}, "initial-state_part_in_r²SCAN_eV": -0.92, "final-state_part_in_r²SCAN_eV": -1.43}], "in_r²SCAN": {"bader_charge_without_and_with_the_hole_e": [1.83, 0.92], "species'_gain_of_bader_electrons_with_the_hole": 0.22, "correction_for_the_hole's_images_already_included_eV": 2.69}}, {"line": "Zr 3d5/2", "atom": "Zr6", "which_is": "surface Zr bonded to 6 O, and to O of the species", "atoms_like_it_with_itself": 1, "bond_lengths_ang": {"O": [2.01, 2.06, 2.09, 2.12, 2.24, 2.33], "species O": [2.66]}, "height_over_the_clean_face's_outermost_heavy_atom_ang": -1.6, "binding_energy_eV": {"r²SCAN": 186.32, "HSE06": 186.37, "PBEsol": 185.99}, "shifts": [{"from": "the substrate's own line", "eV": {"r²SCAN": 0.21, "HSE06": 0.24, "PBEsol": 0.2}, "initial-state_part_in_r²SCAN_eV": 0.13, "final-state_part_in_r²SCAN_eV": 0.08}], "in_r²SCAN": {"bader_charge_without_and_with_the_hole_e": [2.63, 2.67], "correction_for_the_hole's_images_already_included_eV": 2.2}}, {"line": "O 1s", "atom": "O7", "which_is": "surface O bonded to 2 Zr, and to C of the species", "atoms_like_it_with_itself": 1, "bond_lengths_ang": {"Zr": [2.21, 2.24], "species C": [1.4]}, "height_over_the_clean_face's_outermost_heavy_atom_ang": -0.6, "binding_energy_eV": {"r²SCAN": 536.41, "HSE06": 536.45, "PBEsol": 536.48}, "shifts": [{"from": "the substrate's own line", "eV": {"r²SCAN": 1.75, "HSE06": 1.82, "PBEsol": 1.65}, "initial-state_part_in_r²SCAN_eV": 1.1, "final-state_part_in_r²SCAN_eV": 0.65}], "in_r²SCAN": {"bader_charge_without_and_with_the_hole_e": [-1.29, -0.77], "correction_for_the_hole's_images_already_included_eV": 2.36}}, {"line": "Zr 3d5/2", "atom": "Zr8", "which_is": "surface Zr bonded to 5 O, and to O of the species", "atoms_like_it_with_itself": 1, "bond_lengths_ang": {"O": [2.04, 2.05, 2.09, 2.19, 2.31], "species O": [2.14]}, "height_over_the_clean_face's_outermost_heavy_atom_ang": -1.2, "binding_energy_eV": {"r²SCAN": 186.43, "HSE06": 186.48, "PBEsol": 186.1}, "shifts": [{"from": "the substrate's own line", "eV": {"r²SCAN": 0.32, "HSE06": 0.36, "PBEsol": 0.32}, "initial-state_part_in_r²SCAN_eV": 0.2, "final-state_part_in_r²SCAN_eV": 0.12}], "in_r²SCAN": {"bader_charge_without_and_with_the_hole_e": [2.64, 2.68], "correction_for_the_hole's_images_already_included_eV": 2.24}}, {"line": "Zr 3d5/2", "atom": "Zr9", "which_is": "surface Zr bonded to 8 O", "atoms_like_it_with_itself": 1, "bond_lengths_ang": {"O": "2.08 to 2.33"}, "height_over_the_clean_face's_outermost_heavy_atom_ang": -1.9, "binding_energy_eV": {"r²SCAN": 186.31, "HSE06": 186.32, "PBEsol": 185.98}, "shifts": [{"from": "the substrate's own line", "eV": {"r²SCAN": 0.21, "HSE06": 0.2, "PBEsol": 0.19}, "initial-state_part_in_r²SCAN_eV": 0.15, "final-state_part_in_r²SCAN_eV": 0.06}], "in_r²SCAN": {"bader_charge_without_and_with_the_hole_e": [2.67, 2.71], "correction_for_the_hole's_images_already_included_eV": 2.19}}], "agreement_of_the_functionals": {"shifts_whose_sign_they_agree_on": 11, "shifts_whose_sign_they_disagree_on": 0, "their_mean_span": "0.08 eV, or 4% of the shifts' mean size"}, "clean_face's_top_atoms'_binding_energies_in_r²SCAN_eV": ["O bonded to H and 2 Zr, 0.0 Å deep: 535.68", "O bonded to H and 2 Zr, 0.3 Å deep: 536.22", "Zr bonded to 7 O, 1.2 Å deep: 186.55", "O bonded to 3 Zr, 1.2 Å deep: 534.07", "Zr bonded to 6 O, 1.7 Å deep: 185.88", "O bonded to 4 Zr, 2.6 Å deep: 534.58", "Zr bonded to 7 O, 2.0 Å deep: 186.24", "O bonded to 3 Zr, 1.8 Å deep: 534.34", "O bonded to 3 Zr, 2.8 Å deep: 534.17"], "structure": {"about": "In Å, with z along the outward normal. The atoms with lines are numbered, and the rest of the species and the slab's nearest atoms follow.", "cell_ang": [[11.97, 0.0, 0.0], [-4.981, 11.115, 0.0], [0.0, 0.0, 23.0]], "atoms": ["O1 0.00 0.00 0.00", "C2 -0.29 -1.31 -0.04", "F3 -1.49 -3.06 1.03", "O4 0.82 -2.20 0.05", "C5 -1.22 -1.74 1.12", "Zr6 0.08 -3.44 -2.19", "O7 -0.89 -1.64 -1.27", "Zr8 0.67 0.80 -1.86", "Zr9 -2.36 2.44 -2.49", "F -2.40 -1.10 1.07", "F -0.67 -1.51 2.30", "H 1.59 -1.63 -0.22", "O 2.44 -0.39 -0.95", "H -1.81 0.76 -0.26", "O 0.03 -3.81 -4.16", "O 2.06 2.29 -1.80", "O 1.58 -0.18 -3.42", "O -1.21 -4.90 -1.54", "O -3.72 0.95 -3.00", "O 2.05 -2.76 -2.43", "O -0.45 2.54 -1.54", "O 1.29 -5.14 -1.81", "O -3.52 3.34 -0.87", "O -1.08 0.61 -3.16", "H 2.94 0.08 -0.28", "Zr -2.58 -0.80 -2.43", "O -2.03 2.58 -4.71", "O -4.03 3.66 -3.44", "O -2.52 0.80 -0.92", "O -1.40 4.49 -2.92", "O -2.03 -2.86 -3.00", "H 3.68 -2.77 -0.21", "H -3.59 -3.50 -0.30", "H -3.63 2.63 -0.23", "Zr 3.39 -1.21 -2.70", "O 4.12 -3.50 -0.65"]}, "run_times": ["the ground state of a slab in VASP, in PBEsol and then r²SCAN and then HSE06, with its answer to a field (134 atoms): 3,056 s on 16 vCPUs (Intel Xeon).", "a core hole of a slab in VASP, in PBEsol and then r²SCAN and then HSE06, 9 runs (134 atoms): 1,657 to 3,106 s each on 16 vCPUs (AMD EPYC, Intel Xeon)."]}